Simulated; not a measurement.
{"formula": "Mo2FePt", "space_group": "P4/mmm", "property": "electric field gradients and quadrupole couplings", "method": {"name": "r²SCAN", "program": "dft", "known_error": "These runs use the DFT code's usual PAW data, as the ground state did."}, "notes": ["The gradients are for atoms at rest. Vzz is the tensor's principal value of largest size. A coupling is the size of eQVzz/h, for the isotope's tabulated quadrupole moment Q (Stone, IAEA, INDC(NDS)-0833, 2021).", "Spin–orbit coupling is left out, which can move the gradients at and beside Pt. In our tests it moved some heavy elements' by next to nothing, and Bi's in Bi₂Se₃ by over half.", "We haven't compared a gradient at Pt with measurement, so the known error doesn't cover it.", "The gradients are those of the magnetic state, whose order, uneven filling of the orbitals or slight distortion can give a site a gradient or an asymmetry that the structure's symmetry forbids. Where it makes a site's atoms differ, the largest is given. An NQR line leaves out the hyperfine field of that order, which would split it.", "The remaining notes are on the crystal's structure and ground state.", "r²SCAN puts the magnetic metals Cr, Fe and Co too low in energy beside many of their compounds, so one that has been made can seem unstable, most of all where that element is among its competing phases.", "r²SCAN can give a metal moments that are too large, or that the real one lacks, and can choose the wrong order."], "caution": "Some of these results are doubtful; see the notes after them.", "structure": {"cell": {"a": 2.716, "c": 7.735}, "sites": [["Mo", "2g", 0, 0, 0.2308], ["Fe", "1c", 0.5, 0.5, 0], ["Pt", "1d", 0.5, 0.5, 0.5]], "relaxed_in": "r²SCAN", "starting_structure": "a calculated one from the Alexandria database"}, "values": {"sites": {"Mo": {"Vzz_1e21_V_per_m2": 0.42, "asymmetry": 0.0, "isotope": "95Mo", "quadrupole_coupling_size_MHz": 0.223, "highest_NQR_line_MHz": 0.067}, "Fe": {"Vzz_1e21_V_per_m2": -2.32, "asymmetry": 0.0}, "Pt": {"Vzz_1e21_V_per_m2": -5.17, "asymmetry": 0.0, "Vzz_axis": "along c"}}}, "ground_state": {"method": "r²SCAN", "program": "dft", "energy_above_hull_meV_per_atom": 132, "magnetic_order": "antiferromagnetic"}, "notes_on_the_results": {"notes": ["By Löwdin's projections in the DFT code, Pt's d orbitals hold 8.86 electrons, and dxy + dx²−y² − (dxz + dyz)/2 − dz² is −0.01, with z along the axis of Vzz. These counts move charge from anions to cations, so they compare only between sites with like neighbours, and to about 0.03 electron. A positive imbalance makes Vzz more positive, but uneven p orbitals, which aren't counted, often outweigh it.", "The gradient at Pt is what is left of large parts that cancel.", "At Mo and Fe, a coarser mesh of k-points may change the gradient by up to a quarter, or by 0.04 × 10²¹ V/m² where it is small."]}, "run_times": {"this_property": ["r²SCAN single point with electric field gradients (8 atoms, 3,456 k-points, spin-polarised): 29 s on 16 vCPUs (AMD EPYC).", "r²SCAN single point with electric field gradients on a coarser k-mesh as a check (8 atoms, 1,728 k-points, spin-polarised): 3.4 min on 4 vCPUs (Intel Xeon).", "r²SCAN single point (8 atoms, 800 k-points, spin-polarised): 26 s on 4 vCPUs (AMD EPYC).", "Together these used 23 vCPU-minutes."]}}